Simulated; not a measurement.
{"formula": "C14H12O10Pb2S2", "space_group": "P2_1/c", "property": "electric field gradients and quadrupole couplings", "method": {"name": "r²SCAN+rVV10", "program": "dft", "known_error": "In our tests on 74 crystals, 83 quadrupole couplings of various elements lay typically 10% from the measured ones, and within 25% four times in five, though small ones can be far off."}, "notes": ["The gradients are for atoms at rest. Vzz is the tensor's principal value of largest size. A coupling is the size of eQVzz/h, for the isotope's tabulated quadrupole moment Q (Stone, IAEA, INDC(NDS)-0833, 2021). A site's number counts its element's sites in the structure's order.", "Spin–orbit coupling is left out, which can move the gradients at and beside Pb. In our tests it moved some heavy elements' by next to nothing, and Bi's in Bi₂Se₃ by over half.", "We haven't compared a gradient at Pb with measurement, so the known error doesn't cover it.", "Our tests had no ²H. Where water or a CH₃, NH₃ or NH₄ group turns, a measured coupling is an average, and can be far smaller.", "The remaining notes are on the crystal's structure and ground state.", "The gap in r²SCAN+rVV10 is typically 20 to 30% too narrow, by our tests."], "structure": {"cell": {"a": 10.34, "b": 12.597, "c": 6.642, "beta": 95.81}, "sites": [["Pb", "4e", 0.0323, 0.1386, 0.3489], ["H", "4e", 0.2468, 0.6436, 0.5803], ["H", "4e", 0.3234, 0.7298, 0.7665], ["H", "4e", 0.2964, 0.1926, 0.2122], ["H", "4e", 0.3436, 0.5884, 0.7889], ["H", "4e", 0.3355, 0.5393, 0.1499], ["H", "4e", 0.502, 0.6659, 0.0597], ["C", "4e", 0.1576, 0.6464, 0.8516], ["C", "4e", 0.2768, 0.6527, 0.7419], ["C", "4e", 0.3463, 0.0784, 0.9964], ["C", "4e", 0.3682, 0.1359, 0.1724], ["C", "4e", 0.4232, 0.5514, 0.251], ["C", "4e", 0.4411, 0.0066, 0.9345], ["C", "4e", 0.484, 0.1216, 0.2997], ["O", "4e", 0.0982, 0.7311, 0.8904], ["O", "4e", 0.1187, 0.5576, 0.9107], ["O", "4e", 0.1164, 0.1639, 0.966], ["O", "4e", 0.1374, 0.5191, 0.356], ["O", "4e", 0.2125, 0.1279, 0.6548], ["S", "4e", 0.1912, 0.0882, 0.8561]], "relaxed_in": "r²SCAN+rVV10", "starting_structure": "a measured one from the Crystallography Open Database"}, "values": {"sites": {"Pb": {"Vzz_1e21_V_per_m2": -13.1, "asymmetry": 0.39}, "H1": {"Vzz_1e21_V_per_m2": 2.71, "asymmetry": 0.03, "isotope": "2H", "quadrupole_coupling_size_MHz": 0.187, "highest_NQR_line_MHz": 0.142}, "H2": {"Vzz_1e21_V_per_m2": 2.81, "asymmetry": 0.03, "isotope": "2H", "quadrupole_coupling_size_MHz": 0.194, "highest_NQR_line_MHz": 0.147}, "H3": {"Vzz_1e21_V_per_m2": 2.83, "asymmetry": 0.05, "isotope": "2H", "quadrupole_coupling_size_MHz": 0.196, "highest_NQR_line_MHz": 0.149}, "H4": {"Vzz_1e21_V_per_m2": 2.82, "asymmetry": 0.03, "isotope": "2H", "quadrupole_coupling_size_MHz": 0.195, "highest_NQR_line_MHz": 0.148}, "H5": {"Vzz_1e21_V_per_m2": 2.78, "asymmetry": 0.09, "isotope": "2H", "quadrupole_coupling_size_MHz": 0.192, "highest_NQR_line_MHz": 0.148}, "H6": {"Vzz_1e21_V_per_m2": 2.87, "asymmetry": 0.06, "isotope": "2H", "quadrupole_coupling_size_MHz": 0.198, "highest_NQR_line_MHz": 0.152}, "C1": {"Vzz_1e21_V_per_m2": 4.26, "asymmetry": 0.46}, "C2": {"Vzz_1e21_V_per_m2": 1.04, "asymmetry": 0.19}, "C3": {"Vzz_1e21_V_per_m2": -2.06, "asymmetry": 0.34}, "C4": {"Vzz_1e21_V_per_m2": 3.33, "asymmetry": 0.13}, "C5": {"Vzz_1e21_V_per_m2": 3.26, "asymmetry": 0.29}, "C6": {"Vzz_1e21_V_per_m2": 2.47, "asymmetry": 0.28}, "C7": {"Vzz_1e21_V_per_m2": 3.05, "asymmetry": 0.18}, "O1": {"Vzz_1e21_V_per_m2": -11.4, "asymmetry": 0.67, "Vzz_axis": "at 87° to its shortest bond (to C)", "isotope": "17O", "quadrupole_coupling_size_MHz": 7.04, "highest_NQR_line_MHz": 1.97}, "O2": {"Vzz_1e21_V_per_m2": -11.3, "asymmetry": 0.71, "Vzz_axis": "at 86° to its shortest bond (to C)", "isotope": "17O", "quadrupole_coupling_size_MHz": 7.0, "highest_NQR_line_MHz": 1.94}, "O3": {"Vzz_1e21_V_per_m2": 12.2, "asymmetry": 0.12, "Vzz_axis": "towards a neighbouring S", "isotope": "17O", "quadrupole_coupling_size_MHz": 7.57, "highest_NQR_line_MHz": 2.26}, "O4": {"Vzz_1e21_V_per_m2": 12.6, "asymmetry": 0.17, "Vzz_axis": "towards a neighbouring S", "isotope": "17O", "quadrupole_coupling_size_MHz": 7.83, "highest_NQR_line_MHz": 2.34}, "O5": {"Vzz_1e21_V_per_m2": 12.3, "asymmetry": 0.27, "Vzz_axis": "towards a neighbouring S", "isotope": "17O", "quadrupole_coupling_size_MHz": 7.64, "highest_NQR_line_MHz": 2.26}, "S": {"Vzz_1e21_V_per_m2": -0.98, "asymmetry": 0.28, "isotope": "33S", "quadrupole_coupling_size_MHz": 1.65, "highest_NQR_line_MHz": 0.836}}}, "ground_state": {"method": "r²SCAN+rVV10", "program": "dft", "energy_above_hull_meV_per_atom": 176, "magnetic_order": "none"}, "notes_on_the_results": {"notes": ["By Löwdin's projections, O3's p orbital along the axis of Vzz holds 1.45 electrons, and the two across it 1.77 each on average; O4's p orbital along the axis of Vzz holds 1.44 electrons, and the two across it 1.77 each on average; O5's p orbital along the axis of Vzz holds 1.45 electrons, and the two across it 1.77 each on average. These counts move charge from anions to cations, so they compare only between sites with like neighbours, and to about 0.03 electron. In our tests such counts followed large changes of a gradient, but not always those of about 10%."]}, "run_times": {"this_property": ["r²SCAN+rVV10 single point with electric field gradients (80 atoms, 48 k-points): 40 s on 16 vCPUs (AMD EPYC).", "r²SCAN+rVV10 single point (80 atoms, 48 k-points): 53 s on 16 vCPUs (AMD EPYC).", "Together these used 25 vCPU-minutes."]}}